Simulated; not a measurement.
{"formula": "IrSb2", "space_group": "P2_1/c", "property": "point defect", "of": {"defect": "O on Sb's site", "site": ["Sb", "4e", 0.1555, 0.6372, 0.3225]}, "method": {"name": "DD-RSH-CAM supercell at one k-point, with the atoms held where r²SCAN left them after a search in PBEsol, and corrected for its size", "program": "VASP 6.6.1, with our DFT code for the band gap and the permittivities, our DFT code for the step to the valence-band top, and pydefect 0.10.1 for the correction", "known_error": "Seventeen donors' levels were 0.19 eV from measured ones on average, but the six deeper than 0.1 eV were 0.4 off and the worst 1.7. Any check of this hybrid's levels against measurement, here or in the notes, used r²SCAN's step from the supercell's highest filled level to the valence-band top. None was repeated with the hybrid's own step, which is used here. That step is calculated in our DFT code, and is taken to be the same in VASP."}, "notes": ["Charges from +1 to −1 were calculated, in a supercell of 48 atoms whose images lie 9.8 Å apart. There, at one mean-value k-point, away from Γ, VASP relaxed twelve defect structures with PBEsol, and then, with r²SCAN, the best at each charge that the defect held. A relaxation stops, often at its first step in the second functional, once it is predicted to gain under 4 meV more in the first or 8 meV in the second, and that gain is counted. One that runs out of steps may have up to 50 meV left. The size correction (after Kumagai and Oba) uses a static permittivity of 29 to 31 by axis. Of two sites it is on the one that is lowest at a charge of +1, by 0.41 eV in PBEsol. Its other charges were started only there, and on another site its levels may differ.", "This method can miss carriers that trap themselves on low-spin Co in its oxides, so it may miss one on Ir here, and a shallow level may in truth be deep.", "Only the nearest neighbours are listed, so longer bonds may be left out.", "A shallow level's depth isn't the hybrid's own, since the model takes its mass and permittivity from the study in r²SCAN."], "caution": "Some of these results are doubtful; see the notes after them.", "values": {"host_band_gap_eV": 0.54, "stable_charges": [0, -1], "transition_levels": [{"charges": "0/-1", "above_valence_band_eV": 0.0, "below_conduction_band_eV": 0.54, "kind": "shallow acceptor"}]}, "structure": {"cell": {"a": 6.647, "b": 6.594, "c": 6.746, "beta": 114.76}, "sites": [["Ir", "4e", 0.2287, 0.0007, 0.21], ["Sb", "4e", 0.1555, 0.6372, 0.3225], ["Sb", "4e", 0.3505, 0.1338, 0.6223]], "relaxed_in": "r²SCAN", "starting_structure": "a calculated one from the Materials Project"}, "ground_state": {"method": "r²SCAN", "program": "our DFT code", "energy_above_hull_meV_per_atom": 0, "magnetic_order": "none"}, "notes_on_the_results": {"notes": ["VASP then ran DD-RSH-CAM on three of the defect's structures and on the perfect cell, with the atoms held. Those are the states that were stable in r²SCAN or might become so, and the hybrid hasn't tested any other charge. The valence-band top is the perfect cell's highest level, moved by DD-RSH-CAM's own step from its k-point to the true top, and the gap of 0.5 eV is DD-RSH-CAM's by our DFT code. These values leave out spin–orbit coupling, which widens the ground state's gap by 0.04 eV. The step from the perfect cell's highest filled level to the valence-band top is 0.15 eV, by two DD-RSH-CAM runs in our DFT code on r²SCAN's structures: the perfect supercell at its one k-point, and the crystal's own cell on a k-mesh. Having only one k-point shifts that level, usually downwards through the exact exchange, and counting the step from it cancels that error. DD-RSH-CAM's share of exact exchange falls from 100% at short range to 5% at long range, which is the inverse of the crystal's electronic permittivity, and is half way between at 0.4 Å. Where a band edge is made of d levels whose shell isn't full, DD-RSH-CAM's gap can be far too wide: by 1 to 3 eV in the monoxides from MnO to NiO (Liu et al., 2020, J. Phys.: Condens. Matter 32, 015502). In our tests it is 0.7 eV too wide in TiO₂, whose shell is empty, and in LiCoO₂, whose cobalt has no moment, it is 6.5 eV where HSE06 gives 4.2.", "As the Fermi level rises through the gap, the defect's charge goes from 0 to −1. (0/−1) is shallow: no deeper state of its hole was found, and a hydrogen-like model with a calculated band mass of 0.29 free-electron masses binds it by under 0.01 eV. No positive state was found to be stable in the gap (though the crossing (+1/−1) lies only 0.02 eV inside the valence band).", "Counting from the valence-band top, the study from r²SCAN's energies, in HSE06's gap of 0.8 eV, has (+1/−1) at 0.30 eV. That puts (+1/−1) 0.46 eV below HSE06's conduction-band bottom.", "At a charge of −1, it has 1 Sb at 2.04 Å and 1 Ir at 2.28 Å, where Sb had 3 Ir at 2.62 Å and 1 Sb at 2.86 Å (of which 2 Ir are now 3.32 to 3.37 Å away), and lies 0.7 Å off the site.", "At a charge of −1, DD-RSH-CAM leaves a force of 0.7 eV/Å, net of any in the perfect cell, on an atom, so that state might gain up to some tenths of an eV by relaxing.", "The remaining notes are on the crystal's structure and ground state.", "An estimate puts this formula's other structure higher. It rests on a stored DFT result in ABINIT's r²SCAN, shifted by a fit to the scale of our DFT code's r²SCAN. Only the shift depends on a structure that a learned potential relaxed.", "Without spin–orbit coupling, a narrow gap in r²SCAN of a compound of Sb, Te, Hg or Tl can be too wide as well as too narrow."]}, "run_times": {"this_property": ["Our DFT code, r²SCAN DFPT permittivity and Born charges with their ground state (12 atoms, 96 k-points, 288-point k-mesh for the density and further k-points of its own for the field's response): 3.0 min on 16 vCPUs (AMD EPYC).", "Our DFT code, RPA@r²SCAN dielectric matrix at one q-point with its ground state (12 atoms, 4 k-points, 1,120 empty bands, 150 eV screening cutoff): 45 s on 16 vCPUs (AMD EPYC).", "Our DFT code, DD-RSH-CAM single point (12 atoms, 64 k-points): 3.2 min on 16 vCPUs (AMD EPYC).", "Our DFT code, DD-RSH-CAM's screened stand-in single point with band energies (12 atoms, 64 k-points, bands at 8 k-points): 6.0 min on 16 vCPUs (AMD EPYC).", "Our DFT code, r²SCAN single point (12 atoms, 32 k-points): 9 s on 4 vCPUs (AMD EPYC).", "Our DFT code, HSE06 single point with band energies (12 atoms, 64 k-points, bands at 8 k-points): 5.0 min on 16 vCPUs (AMD EPYC).", "Our DFT code, r²SCAN single point with band energies (12 atoms, 72 k-points, bands at 4 k-points): 14 s on 4 vCPUs (AMD EPYC).", "Our DFT code, r²SCAN DFPT Γ-point phonons, permittivity and Born charges with their ground state (12 atoms, 96 k-points, 288-point k-mesh for the density and further k-points of its own for the field's response): 4.4 min on 16 vCPUs (AMD EPYC).", "pydefect, finite-size charge corrections, 13 runs: 2 to 3 s each on 4 vCPUs, summing to 31 s.", "Our DFT code, DD-RSH-CAM single point of the perfect supercell for the step to the valence-band top (48 atoms, 1 k-point): 59 s on 16 vCPUs (Intel Xeon).", "Our DFT code, DD-RSH-CAM single point with band edges for the step to the valence-band top (12 atoms, 64 k-points): 20 s on 16 vCPUs (Intel Xeon).", "Its runs, timed or not, include those on the perfect crystal, and the semilocal search for the defect's structures."]}}